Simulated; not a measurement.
{"formula": "Li2VBr2Cl2", "space_group": "Cmmm", "property": "orbital make-up of the electronic states", "method": {"name": "r²SCAN+U (U = 1 eV on V), with Löwdin's projections of the states", "program": "our DFT code", "known_error": "In our tests on eleven compounds of Cr to Ni, VASP's U, which acts on other orbitals than our DFT code's, gave the d states 1 to 9 points more of the valence edge, in one made the lowest empty state another band's, and moved the d states' centre up by up to 0.4 eV and the anion's p down by up to 0.6 in the five where those were compared, while another choice of orbitals often changes a share by 10 to 60% of itself."}, "notes": ["Our DFT code projects the states on free atoms' orbitals, made orthogonal by Löwdin's method, and our own script averages over energy, so counts and shares are approximate.", "A shell's centre is the mean energy of the middle 80% of its filled states, over all its element's atoms, and its marks are the means around their 10% and 90% points. Its count includes its share of the bonds, so a formally empty shell has one too.", "Energies are from the valence-band top, and states are counted down to −17 eV. A shell may have gaps between its marks, so its centre is a mean and needn't be a level. Weight in a distant band can pull a mark far out, and the centre too.", "The U lowers the filled states of the shell that it acts on and raises the empty ones, so these figures depend on its size.", "The shares of the highest filled and the lowest empty state are means over any states that are degenerate with them. Those within 0.3 eV can differ, since a flatter band nearby can outweigh that state.", "The rest of the states lies in shells that aren't named, such as most elements' outer s, or in no orbital, as between the atoms. Most metals' empty p shells aren't projected on, so their neighbours' counts and shares take in part of that weight.", "These states are calculated without spin–orbit coupling, which would split Br 4p.", "The remaining notes are on the crystal's structure and ground state.", "In our tests on five chlorides and bromides, the gap in r²SCAN with a U was up to 1.5 eV too narrow.", "r²SCAN+U can choose the wrong magnetic order, or give one to a crystal that really has none."], "values": {"filled_shells": {"V 3d": {"electrons_per_atom": 3.7, "centre_eV": -0.77, "lower_mark_eV": -3.9, "upper_mark_eV": 0.0}, "Br 4p": {"electrons_per_atom": 5.5, "centre_eV": -3.1, "lower_mark_eV": -4.6, "upper_mark_eV": -2.1}, "Cl 3p": {"electrons_per_atom": 5.7, "centre_eV": -3.64, "lower_mark_eV": -4.7, "upper_mark_eV": -2.5}}, "shares_within_0.3_eV_of_the_valence_band_top_percent": {"V 3d": 87, "Br 4p": 8, "Cl 3p": 3, "the rest": 1}, "shares_within_0.3_eV_of_the_conduction_band_bottom_percent": {"V 3d": 81, "Br 4p": 11, "Cl 3p": 3, "the rest": 5}, "shares_of_the_highest_filled_state_percent": {"V 3d": 84, "Br 4p": 15, "Cl 3p": 1, "the rest": 1}, "shares_of_the_lowest_empty_state_percent": {"V 3d": 81, "Br 4p": 12, "Cl 3p": 1, "the rest": 7}}, "structure": {"cell": {"a": 7.399, "b": 10.869, "c": 3.703}, "sites": [["Li", "4e", 0.25, 0.25, 0], ["V", "2c", 0.5, 0, 0.5], ["Br", "4g", 0.2468, 0, 0], ["Cl", "4j", 0, 0.2688, 0.5]], "relaxed_in": "r²SCAN+U (U = 1 eV on V)", "starting_structure": "a calculated one, made by putting other elements into a structure from the Materials Project or the Crystallography Open Database and relaxing it with the learned potential PET-OMat"}, "ground_state": {"method": "r²SCAN+U", "program": "our DFT code", "energy_above_hull_meV_per_atom": 10, "magnetic_order": "antiferromagnetic"}, "notes_on_the_results": {"notes": ["The remaining notes are on the crystal's structure and ground state.", "The crystal's relaxation began in space group C2/m with 7 atoms in the primitive cell, and ended within 0.03 Å of the higher symmetry of space group Cmmm."]}, "run_times": {"this_property": ["Our DFT code, r²SCAN+U single point with density of states (14 atoms, 4×4×4 k-mesh, 9×9×9 k-mesh for the density of states, spin-polarised): 79 s on 16 vCPUs (Intel Xeon)."]}}